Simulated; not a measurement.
{"formula": "La2SnBi5", "space_group": "Cmmm", "property": "plasma frequency and Fermi velocity", "method": {"name": "r²SCAN+rVV10", "program": "The DFT code and BoltzTraP2 26.3.1", "known_error": "In our tests on 28 metals, its plasma frequencies missed the measured ones by 13% in the median and were mostly too high, most of all in the magnets Fe and FeSn, at 1.7 and 2.6 times the measured."}, "notes": ["BoltzTraP2 interpolated the bands from 2477 irreducible k-points. The sums over the Fermi surface are at 300 K, without spin–orbit coupling. The plasma frequency is Drude's, unscreened. All electrons are taken to have one mean free path λ, which isn't calculated. Correlations that make electrons heavier are left out."], "values": {"plasma_frequency_eV": 5.73, "rms_fermi_velocity_1e5_m_per_s": 8.43, "resistivity_times_mean_free_path_1e-16_ohm_m2": 13.4, "lowest_plasma_frequency_eV": 5.65, "highest_plasma_frequency_eV": 5.77, "resistivity_times_mean_free_path_along_best_axis_1e-16_ohm_m2": 13.3, "resistivity_times_mean_free_path_along_worst_axis_1e-16_ohm_m2": 13.5}, "structure": {"cell": {"a": 9.734, "b": 9.866, "c": 5.044}, "sites": [["La", "4i", 0, 0.2484, 0], ["Sn", "2c", 0.5, 0, 0.5], ["Bi", "2d", 0, 0, 0.5], ["Bi", "4f", 0.25, 0.25, 0.5], ["Bi", "4g", 0.2563, 0, 0]], "relaxed_in": "r²SCAN+rVV10", "starting_structure": "a calculated one from the Alexandria database"}, "ground_state": {"method": "r²SCAN+rVV10", "program": "dft", "energy_above_hull_meV_per_atom": 44, "magnetic_order": "none"}, "notes_on_the_results": {"notes": ["The plasma frequency is 5.77 eV along c, 5.75 along b and 5.65 along a, with a root mean square of 5.73. On their own k-mesh, these sums have 0.53 states per eV and atom at the Fermi level.", "The resistivity times λ is 13.3 × 10⁻¹⁶ Ω m² along c, 13.5 along a and 13.5 along b, with a harmonic mean of 13.4."]}, "run_times": {"this_property": ["r²SCAN+rVV10 single point with band energies, 10 runs (8 atoms, 180 k-points): from 7 s (bands at 155 k-points) to 38 s (bands at 1,239 k-points) on 16 vCPUs (AMD EPYC), summing to 3.5 min.", "BoltzTraP2, band interpolation and Boltzmann transport, 5 runs (8 atoms): from 7 s (5 bands, 63 irreducible k-points) to 43 s (6 bands, 2,477 irreducible k-points) on 4 vCPUs (AMD EPYC), summing to 82 s.", "Together these used 61 vCPU-minutes."]}}